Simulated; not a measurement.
{"formula": "AgSbTe2", "space_group": "R-3m", "property": "surface energy and work function", "of": {"face": "(1 0 -1 1)", "termination": "half a plane of Ag, with Te at 0.93 Å beneath it as cut"}, "method": {"name": "r²SCAN+rVV10 on a slab", "program": "dft", "known_error": "In our r²SCAN tests, work functions were 0.2 eV too low on average and up to 0.7 (37 faces of 16 crystals), and five elements' mean surface energies within 21% of measurement; compounds' are untested."}, "notes": ["The surface stress is rough: in our test on one face of a metal, it went from 0.8 to 1.9 N/m with the mesh and the thickness.", "The cut leaves half of one plane on each side, and a face that ends in a whole plane can have very different values.", "The cut breaks 9.9 Ag–Te (2.98 Å) and 6.6 Sb–Te (3.08 Å) bonds per nm², for the two new faces together.", "The slab is bare and stoichiometric. A learned potential (PET-OMat) chose its cut and starting positions, from which r²SCAN+rVV10 relaxed it, with its middle held. A reconstruction may have been missed, and no other thickness was tried.", "The values leave out spin–orbit coupling.", "The remaining notes are on the crystal's structure and ground state.", "r²SCAN+rVV10 puts Cu's and Ag's filled d levels too high, so such a compound's gap is typically 0.6 to 1.1 eV too narrow, and can close."], "caution": "Some of these results are doubtful; see the notes after them.", "values": {"surface_energy_J_per_m2": 0.48, "work_function_eV": 4.66, "tensile_surface_stress_averaged_over_directions_N_per_m": -0.9, "outer_atoms_move_out_from_slab_middle_A": {"Ag": -1.8}}, "structure": {"cell": {"a": 4.314, "c": 20.698}, "sites": [["Ag", "3a", 0, 0, 0], ["Sb", "3b", 0, 0, 0.5], ["Te", "6c", 0, 0, 0.2541]], "relaxed_in": "r²SCAN+rVV10", "starting_structure": "a calculated one from the Materials Project", "slab": {"atoms": 32, "thickness_A": 14.7, "surface_cell": {"a": 4.31, "b": 14.02, "gamma": 90.0}}}, "ground_state": {"method": "r²SCAN+rVV10", "program": "dft", "energy_above_hull_meV_per_atom": 11, "magnetic_order": "none"}, "notes_on_the_results": {"notes": ["Relaxing forms new Ag–Ag bonds of 2.88 Å.", "It moves Ag atoms by up to 2.0 Å, so the values are of a face that has rearranged, and may no longer end as it was cut.", "The slab has a gap of 0.12 eV, at whose middle the Fermi level is taken.", "Another cut of this face gives 0.49 J/m²."]}, "run_times": {"this_property": ["The learned potential PET-OMat, first guess at the structure, which DFT may not use (4 atoms): 11 s on 4 vCPUs (AMD EPYC).", "The learned potential PET-OMat, screening and relaxations of candidate slabs, 3 runs (at most 112 atoms): from 28 s (1 face) to 2.7 min (13 faces) on 16 vCPUs, summing to 4.4 min.", "r²SCAN+rVV10 relaxation in a fixed cell, 4 runs (cell with vacuum): from 24 s (16 atoms, 45 k-points, 7 steps) to 84 s (32 atoms, 25 k-points, 9 steps) on 16 vCPUs (AMD EPYC), summing to 3.3 min.", "r²SCAN+rVV10 single point, 7 runs: from 27 s (20 atoms, 91 k-points, cell with vacuum) to 76 s (32 atoms, 56 k-points, cell with vacuum) on 16 vCPUs (AMD EPYC), summing to 5.1 min.", "r²SCAN+rVV10 single point (4 atoms, 2,002 k-points): 60 s on 4 vCPUs (AMD EPYC).", "r²SCAN+rVV10 single point with band energies, 2 runs (cell with vacuum): 35 s (16 atoms, 104 k-points, bands at 26 k-points) and 76 s (32 atoms, 52 k-points, bands at 21 k-points) on 16 vCPUs (AMD EPYC).", "Together these used 4.0 vCPU-hours.", "These runs were for 4 cuts of its faces together."]}}